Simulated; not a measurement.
{"formula": "La2Pd6GaSi", "space_group": "Pmmn", "property": "plasma frequency and Fermi velocity", "method": {"name": "r²SCAN", "program": "The DFT code and BoltzTraP2 26.3.1", "known_error": "In our tests on 28 metals, its plasma frequencies missed the measured ones by 13% in the median and were mostly too high, most of all in the magnets Fe and FeSn, at 1.7 and 2.6 times the measured."}, "notes": ["BoltzTraP2 interpolated the bands from 1632 irreducible k-points. The sums over the Fermi surface are at 300 K, without spin–orbit coupling. The plasma frequency is Drude's, unscreened. All electrons are taken to have one mean free path λ, which isn't calculated. Correlations that make electrons heavier are left out."], "structure": {"origin_choice": 2, "cell": {"a": 5.557, "b": 8.768, "c": 8.147}, "sites": [["La", "4e", 0.25, 0.5043, 0.2283], ["Pd", "4e", 0.25, 0.5008, 0.6091], ["Pd", "4f", 0.0017, 0.25, 0.5026], ["Pd", "4f", 0.5005, 0.25, 0.0205], ["Ga", "2a", 0.25, 0.25, 0.7667], ["Si", "2b", 0.25, 0.75, 0.7411]], "relaxed_in": "r²SCAN", "starting_structure": "a calculated one from the Alexandria database"}, "values": {"plasma_frequency_eV": 3.15, "rms_fermi_velocity_1e5_m_per_s": 3.89, "resistivity_times_mean_free_path_1e-16_ohm_m2": 20.6, "lowest_plasma_frequency_eV": 2.85, "highest_plasma_frequency_eV": 3.54, "resistivity_times_mean_free_path_along_best_axis_1e-16_ohm_m2": 17.2, "resistivity_times_mean_free_path_along_worst_axis_1e-16_ohm_m2": 24.5}, "ground_state": {"method": "r²SCAN", "program": "dft", "energy_above_hull_meV_per_atom": 53, "magnetic_order": "none"}, "notes_on_the_results": {"notes": ["The plasma frequency is 3.54 eV along c, 3.03 along b and 2.85 along a, with a root mean square of 3.15. On their own k-mesh, these sums have 0.50 states per eV and atom at the Fermi level.", "The resistivity times λ is 17.2 × 10⁻¹⁶ Ω m² along c, 21.5 along b and 24.5 along a, with a harmonic mean of 20.6."]}, "run_times": {"this_property": ["r²SCAN single point with band energies, 12 runs (20 atoms, 120 k-points): from 19 s (bands at 48 k-points) to 2.4 min (bands at 320 k-points) on 16 vCPUs, summing to 15 min.", "BoltzTraP2, band interpolation and Boltzmann transport, 5 runs (20 atoms): from 2 s (8 bands, 48 irreducible k-points) to 16 s (9 bands, 1,632 irreducible k-points) on 4 vCPUs (AMD EPYC), summing to 29 s.", "Together these used 3.9 vCPU-hours."]}}